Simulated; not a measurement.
{"step": "Ru(C2H5)Cp(CO)2* → Ru(C2H5)(CO)2* + (Cp)*", "covered_by": "H*, 12 in the cell, or 7.5 a nm²", "abbreviations": {"Cp": "cyclopentadienyl, C5H5"}, "face": "Ru(0001)", "about": "Part of a network of reactions for the thermal atomic layer deposition of Ru on itself. The slab was cut from the crystal at rev-vdW-DF2's lattice (a = 2.711, c = 4.276 Å), and is 6.4 Å thick, with its lowest 50% of atoms held. In rev-vdW-DF2's tests of this slab with Cl, CO and an adatom, a finer k-mesh than the energies' moved an energy of adsorption by up to 0.01 eV (0.5%), a wider cell (where the site was the same) by 0.01 eV (0.6%), and more held layers by 0.07 eV (3.3%), where the percentages are of those energies' mean size.", "method": "Plane-wave PAW DFT in our DFT code. rev-vdW-DF2 made the structures and vibrations, from starts that learned potentials proposed, and r²SCAN+rVV10, optB88-vdW and RPBE are single points on those structures. optB88-vdW is close kin to rev-vdW-DF2, so their agreement shows little. RPBE has no dispersion, so it binds large fragments too weakly, to the slab and to each other. A star marks what is adsorbed. Energies are electronic, with no zero-point energy unless they say so. PET-MAD ran with D3 dispersion. The slab is Ru100, with its lowest 50 atoms held, in a cell of 1.59 nm² by 25 Å, with a dipole correction. Its k-mesh is 2×2 shifted for structures and 3×3 shifted for energies, which are extrapolated from a Gaussian smearing of 0.2 eV. Each energy had a search for lower electronic states. rev-vdW-DF2's also tested for a magnet, and the other methods have spin only where it found one. In a bond or a structure the slab's atoms are marked (s) and the layer's (l), and z is from the slab's highest atom under the layer alone. Atoms count as bonded within 1.22 times the sum of their covalent radii plus 0.1 Å, and hollows of different stacking aren't told apart. Wavenumbers are with the slab held still, so by the reduced mass the stretch of a bond to one of its atoms is too low, by up to about half where that atom is much the lighter. The layer is held still too, so the stretch of a heavy atom's bond to one of its light atoms can be several times too low. The layer's copies are spectators, and whatever the equation names is added to them. Every structure has that same count, which stay whole on the slab but are arranged anew, and its energy is taken against the layer alone, as its own search arranged it, which needn't be the lowest way. What is added can squeeze the spectators into the rest of a small cell, which can cost more than on a wide face at this coverage. Only a metal atom that is added, bare or in a complex, may bond to spectators, and not if one of its ligands is their like. Any other bond to one counts as another species, and so as another step. Whether such a layer would form, or last at a process's temperature, isn't tested here. Each reactant and product is at its lowest found, in a cell of its own with the whole layer. But Ru(C2H5)Cp(CO)2* was sought by landing the free molecule, so a lower form may lie behind a barrier. A path may pass through such a form, and the values still count from the given one.", "the_layer_alone_in_rev-vdW-DF2": {"copies_by_their_bonds": {"H to 3 Ru": 12}}, "search": "The learned potential PET-MAD began 32 scans, tried tops in 96 further arrangements of the spectators, and refined the lowest. DFT tried 2 of its lowest paths, and a lower one may exist. Moves between sites, of the spectators too, are taken to be faster than the step.", "known_errors": ["Against 15 barriers of small molecules on Ru, Rh, Ir and NiAl, derived from measurements (three are those of functionals that match molecular beams, one of them RPBE), the mean absolute error was 0.41 eV (46% of the mean size) in rev-vdW-DF2, 0.50 (55%) in r²SCAN+rVV10, 0.35 (39%) in optB88-vdW and 0.16 (18%) in RPBE. On average rev-vdW-DF2 put the 7 from the gas 0.56 eV (77%) too low, the 5 splittings on the surface 0.29 eV (31%) too low and the 3 recombinations 0.28 eV (22%) too high. In rev-vdW-DF2, 29 differences between them of over 0.2 eV (0.87 on average) were 58% off, and 86% had the right sign. So rev-vdW-DF2 missed our pass mark (0.2 eV and 25%, with differences under 50% off and 85% right in sign). RPBE met it. Trends between faces are barely tested. No measured case had a halogen, a precursor or a large ligand, or was on Mo or a silicide.", "In all 26 whole reactions that were checked against tabulated enthalpies (of metal halides, carbonyls and RuO₄), all four methods put the way from the gaseous precursor to the film too far uphill, by a mean 1.6 to 1.9 eV a molecule (47% to 57% of the mean size). Their spread doesn't show this error, and how it's shared among the steps is unknown.", "That check is of clean faces. Among spectators only two values were checked, water's binding among O on Ru and CO's barrier to burning among O on Rh (with 0.44 of a layer, against the measured 0.5), and the mean absolute error was 0.18 eV (20% of the mean size) in rev-vdW-DF2, 0.33 (37%) in r²SCAN+rVV10, 0.18 (21%) in optB88-vdW and 0.27 (30%) in RPBE. These are too few for a pass.", "A lower arrangement may exist. A fragment that is no step's reactant has seldom had such a start.", "Of 161 random states and tops on covered faces, a search twice as long from another seed found one lower by over 0.1 eV for 29 (18%), by 1.12 eV at most, and only a higher one for 25. It found one for 1 of the 2 that had none.", "In 14 random cases with no spin in the narrower cells, VASP's r²SCAN+rVV10 gave the saddles' heights over their two ends within 0.008 eV of this program's on average (1.0% of their mean size), and 0.04 eV at worst."], "outcome": "The top is a saddle that was converged on DFT's forces, with a negative curvature along its mode. DFT relaxations from its two sides gave the structures before and after it. Those could stop at 0.05 eV/Å, so either may be a shelf and no true minimum. It's the highest point of a path of several stages, not all of which DFT followed. The reactants are still whole on both sides of this saddle, so it only changes how they're bound. A further search went on from there towards the products, and its top lies 0.46 eV lower in rev-vdW-DF2.", "top_above_the_reactants_eV": {"covered": {"rev-vdW-DF2": 0.55, "r²SCAN+rVV10": 0.58, "optB88-vdW": 0.56, "RPBE": 0.69, "range": "0.14 eV, 24% of their mean size (0.03 eV without RPBE)"}, "clean": {"r²SCAN+rVV10": 0.6, "optB88-vdW": 0.54, "RPBE": 0.68}}, "top_above_the_free_molecule_eV": {"covered": {"rev-vdW-DF2": -2.05, "r²SCAN+rVV10": -2.5, "optB88-vdW": -1.89, "RPBE": 0.65, "range": "3.15 eV, 178% of their mean size (0.61 eV without RPBE)", "signs": "differ, but only by RPBE's"}, "clean": {"rev-vdW-DF2": -2.25, "r²SCAN+rVV10": -2.71, "optB88-vdW": -2.11, "RPBE": 0.33}}, "rise_of_the_top_from_the_clean_face_eV": {"r²SCAN+rVV10": 0.21, "optB88-vdW": 0.22, "RPBE": 0.31, "signs": "agree"}, "entrance": "PET-MAD pressed the molecule through the layer onto the slab and lifted it off in several ways, and DFT relaxed only the highest point of the lowest one or two, with the height of its centre held and springs that keep its bonds from stretching far, which can raise it. A point whose layer then moved by over 0.8 Å is passed over, so the easiest way in may be lower. It lay 2.0 Å from the slab, and at -0.54 eV against the free molecule in rev-vdW-DF2. So no clear barrier over the gas was seen, but the potential may hide one further in. In rev-vdW-DF2 it takes 1.1 eV/Å to hold it there, so it's on a steep slope, and the top lies elsewhere. The layer moved by up to 0.4 Å in that relaxation, so a point further in may lie higher.", "rates": {"about": "By transition-state theory, at kT/h over the highest in free energy of the top and the two sides, with no tunnelling, diffusion or count of equivalent paths. Where two fragments meet, a constant is per site, and is to be multiplied by both coverages. The adsorbate's atoms vibrate harmonically on a rigid slab, with imaginary modes and those under 50 cm⁻¹ raised to that, which understates the entropy of what is loosely bound. They leave out the layer's own vibrations and the entropy of its arrangements. The products apart have no energy here, so no rise to them is counted.", "°C": [200, 300, 400], "forward": {"rev-vdW-DF2_zero_point_change_to_the_top_eV": -0.08, "rev-vdW-DF2_prefactor_over_the_top_at_300_°C_per_s": "4.8e+12", "log10_rate_constant_per_s": {"rev-vdW-DF2": [7.6, 8.6, 9.2], "r²SCAN+rVV10": [7.3, 8.3, 9.0], "optB88-vdW": [7.5, 8.5, 9.1], "RPBE": [6.1, 7.3, 8.2], "range": [1.5, 1.3, 1.0], "range_without_RPBE": [0.3, 0.3, 0.2]}}, "from_the_gas": {"about": "Of an ideal gas that is trapped at every collision, and then either leaves or takes this step, on 15 sites a nm². It assumes a free way to where the path begins, which may be a ready hole in the layer, so the real chance may be orders of magnitude lower.", "collisions_per_site_and_s_at_10_Pa": [5100.0, 4600.0, 4300.0], "log10_chance_per_collision_if_the_way_in_is_free": {"rev-vdW-DF2": [0.0, 0.0, 0.0], "r²SCAN+rVV10": [0.0, 0.0, 0.0], "optB88-vdW": [0.0, 0.0, 0.0], "RPBE": [-13.3, -12.1, -11.3], "range": [13.3, 12.1, 11.3], "range_without_RPBE": [0.0, 0.0, 0.0]}}}, "in_rev-vdW-DF2": {"apart": {"Ru(C2H5)Cp(CO)2*": "Ru to 3 Ru; C to 3 Ru (×2); O to 1 Ru (×2)"}, "along_the_path": {"before": {"eV_against_the_top_on_the_structures_mesh": -0.5, "parting_Ru1–C11_Å": 2.24, "bonded": "Ru to 3 Ru; C to 3 Ru (×2); O to 1 Ru (×2)"}, "top": {"eV_against_the_top_on_the_structures_mesh": 0.0, "parting_Ru1–C11_Å": 2.23, "bonded": "Ru to 3 Ru; C to 1 Ru; C to 3 Ru (×2); O to 1 Ru (×2)"}, "after": {"eV_against_the_top_on_the_structures_mesh": -0.48, "parting_Ru1–C11_Å": 2.38, "bonded": "Ru to 3 Ru; C to 1 Ru (×2); C to 3 Ru (×3); H to 1 Ru; O to 1 Ru (×2)"}}, "at_the_top": {"bonds_to_the_slab_Å": {"Ru1–Ru(s)": [2.64, 2.68, 2.88], "C17–Ru(s)": [2.25], "C19–Ru(s)": [2.14, 2.24, 2.29], "O20–Ru(s)": [2.18], "C21–Ru(s)": [2.21, 2.21, 2.22], "O22–Ru(s)": [2.17]}, "own_bonds_Å": {"Ru1–C2": 2.2, "C2–C5": 1.52, "Ru1–C11": 2.23, "C9–C11": 1.41, "Ru1–C13": 2.26, "C11–C13": 1.45, "C13–C15": 1.41, "C9–C17": 1.46, "C15–C17": 1.45, "Ru1–C19": 1.99, "C19–O20": 1.25, "Ru1–C21": 1.97, "C21–O22": 1.25}, "bader_charge_e": -0.92, "bader_charges_e": {"Ru1": 0.64, "C2": -0.11, "C5": 0.03, "C9": -0.07, "C11": -0.12, "C13": -0.13, "C15": -0.06, "C17": -0.14, "C19": 0.42, "O20": -1.06, "C21": 0.41, "O22": -1.05}, "work_function_eV": {"the_layer_alone": 5.31, "with_it": 4.67}, "wavenumbers_cm-1": "42i 48 73 85 99 112 118 145 158 163 170 193 236 245 284 296 314 319 336 381 403 416 443 455 547 559 573 698 714 725 754 794 797 857 859 924 946 963 968 1008 1029 1039 1069 1163 1212 1223 1278 1326 1352 1376 1377 1410 1429 1432 1444 1448 2892 2914 2963 2976 3004 3026 3061 3133 3138 3162", "to_the_nearest_spectators_Å": ["H16–H(l) 2.29", "C19–H(l) 2.66", "H18–H(l) 3.33"], "structure_Å": "Ru1 0.00 0.00 2.21; C2 -1.31 0.73 3.81; H3 -1.80 -0.17 4.20; H4 -2.08 1.33 3.31; C5 -0.66 1.54 4.92; H6 -0.04 2.37 4.54; H7 -1.45 2.00 5.54; H8 -0.05 0.93 5.60; C9 1.19 -2.40 2.80; H10 0.76 -3.39 2.62; C11 0.69 -1.48 3.74; H12 -0.12 -1.67 4.44; C13 1.61 -0.35 3.76; H14 1.62 0.46 4.48; C15 2.67 -0.64 2.88; H16 3.56 -0.03 2.76; C17 2.48 -1.95 2.28; H18 3.32 -2.66 2.22; C19 -0.21 1.88 1.60; O20 -0.27 3.02 2.10; C21 -1.75 -0.64 1.57; O22 -2.74 -1.20 2.11; Ru(s) -1.71 1.07 0.16; Ru(s) -0.41 -1.32 -0.04; Ru(s) 1.02 1.13 0.01; Ru(s) 2.29 -1.25 0.15; Ru(s) -0.39 3.47 -0.03; Ru(s) -3.14 -1.28 -0.03; H(l) 5.03 0.31 1.04; H(l) 2.40 1.92 1.04; H(l) 6.38 -2.08 1.06"}}, "notes": ["On the clean face, the reactants are still whole on both sides of the saddle, so it only changes how they're bound.", "The two faces' tops are bound in unlike ways, so their difference includes a change of path."], "run_times": ["a search for a fragment's layers with the learned potential PET-MAD (138 atoms): 2,236 s on 16 vCPUs (AMD EPYC).", "anneals by molecular dynamics, and relaxations with a learned potential, and not DFT (112 atoms): 96 s on one shared H100.", "relaxations with a learned potential, and not DFT (112 atoms): 1 s on one shared H100.", "rev-vdW-DF2 relaxation of a slab in our DFT code, 4 runs (112 atoms): 59 to 76 s each on 16 vCPUs (AMD EPYC).", "rev-vdW-DF2 single point on a slab in our DFT code, with a search for lower electronic states, 3 runs (112 atoms): 41 to 809 s each on 16 vCPUs (AMD EPYC).", "a search for a fragment's poses with the learned potential PET-MAD (122 atoms): 853 s on 16 vCPUs (AMD EPYC).", "a search for a step's saddles with the learned potential PET-MAD, 4 runs (122 to 134 atoms): 2,465 to 5,362 s each on 16 vCPUs (AMD EPYC, Intel Xeon).", "a search for a fragment's poses among spectators with the learned potential PET-MAD (134 atoms): 1,351 s on 16 vCPUs (AMD EPYC).", "rev-vdW-DF2 search for a saddle and its ends in our DFT code, with the learned potential PET-MAD choosing the steps, 2 runs (134 atoms): 3,455 to 13,055 s each on 16 vCPUs (Intel Xeon).", "r²SCAN+rVV10 single point on a slab in our DFT code, with a search for lower electronic states, 2 runs (112 to 134 atoms): 263 to 354 s each on 16 vCPUs (AMD EPYC).", "optB88-vdW single point on a slab in our DFT code, with a search for lower electronic states, 2 runs (112 to 134 atoms): 121 to 214 s each on 16 vCPUs (AMD EPYC).", "RPBE single point on a slab in our DFT code, with a search for lower electronic states, 2 runs (112 to 134 atoms): 62 to 165 s each on 16 vCPUs (AMD EPYC).", "a run of our DFT code that needed more memory (134 atoms): 1,001 s on 16 vCPUs (AMD EPYC).", "rev-vdW-DF2 single point on a slab in our DFT code, with a search for lower electronic states (134 atoms): 1,316 s on 32 vCPUs (Intel Xeon).", "rev-vdW-DF2 force constants of an adsorbate by finite differences in our DFT code, 4 runs (134 atoms): 1,332 to 1,742 s each on 16 vCPUs (AMD EPYC)."]}